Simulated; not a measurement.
{"formula": "MgIr", "space_group": "C2/m", "property": "optical response and colour of a metal", "method": {"name": "r²SCAN", "program": "dft", "known_error": "In our tests on 21 metals, its reflectance near 633 nm missed the measured one by 4 percentage points in the median, but by 19 to 28 in copper, TiN and AuAl₂, and in an earlier test by 38 in VN."}, "notes": ["The spectrum is that of independent particles, without local fields or spin–orbit coupling. The free electrons' damping isn't calculated, but taken as 0.1 eV. The transitions between bands are smeared by 0.1 eV, and their lifetimes, which would smooth peaks and dips, are left out.", "A reflectance is a flat surface's at normal incidence, and the colour is that of its mirror reflection in daylight. They and ε are means over polarisations. The film is free-standing and has that mean ε, and the sunlight is AM1.5G. The sphere is far smaller than the wavelength, and a value for a range is a mean over photon energy.", "The lowest plasmon is taken as the first energy at which ε₁ rises through zero with an ε₂ under 2, or under 5 if that zero is sharp. The strongest peak of energy loss can lie far higher. Over 8 eV ε₁ often grazes zero, so the plasmon can be many eV wide, and another zero could have counted. Its energy hasn't been tested against measurement."], "caution": "The crystal's structure or ground state is in some doubt; see the notes after the results.", "values": {"unscreened_plasma_energy_of_free_electrons_eV": 4.08, "least_unscreened_plasma_energy_over_polarisations_eV": 3.41, "polarisation_of_plasmon_and_onset": "in the direction in which the crystal conducts best", "lowest_plasmon_eV": 13.29, "interband_onset_eV": null, "reflectance_percent": {"450 nm": 59, "550 nm": 54, "633 nm": 53, "650 nm": 53}, "permittivity_at_633_nm": {"ε1": 13, "ε2": 26}, "interband_ε2": {"0.5 eV": 17, "0.75 eV": 19, "1 eV": 16, "1.25 eV": 15, "1.5 eV": 16, "2 eV": 25, "3 eV": 20, "5 eV": 8.3}, "colour_CIELAB": {"L*": 79, "a*": 1, "b*": -5, "C*": 5}, "sunlight_absorbed_by_an_opaque_piece_percent": 47, "daylight_through_a_10_nm_film_percent": 16, "width_of_hyperbolic_range_eV": 0.0, "absorption_of_a_small_sphere_in_water_um2_per_um3": {"400 to 700 nm": 9.2, "700 to 1350 nm": 4.3}, "mean_interband_ε2_from_800_to_2500_nm": 16}, "structure": {"cell": {"a": 9.943, "b": 2.849, "c": 4.683, "beta": 112.2}, "sites": [["Mg", "4i", 0.1077, 0, 0.3008], ["Ir", "4i", 0.3574, 0, 0.1894]], "relaxed_in": "r²SCAN", "starting_structure": "a calculated one from the Alexandria database"}, "ground_state": {"method": "r²SCAN", "program": "dft", "energy_above_hull_meV_per_atom": 7, "magnetic_order": "none"}, "notes_on_the_results": {"notes": ["The free electrons' plasma energy is 4.08 eV (5.0 along b, 3.7 at 26° from a and 3.4 at 48° from c). The plasmon is given for light polarised in the direction in which the crystal conducts best. That polarisation's ε₁ first rises through zero at 1.24 eV, but with an ε₂ of 21 that is too damped to count as a plasmon. The lowest zero that is sharp, or has little loss, is the plasmon at 13.29 eV.", "Up to 8 eV, the mean ε₂ of the transitions between bands has local peaks of 28 at 2.6 eV and 8.3 at 5.1 eV. For light polarised in the direction in which the crystal conducts best, the ε₂ of the transitions between bands is already over 1 at 0.3 eV, the lowest energy that is looked at, so no onset is given. A clear window, in which it stays under 1 just above the plasmon, is looked for only where the plasmon lies under 5 eV.", "At 633 nm, depending on the polarisation, the reflectance runs from 51 to 55%, a contrast of 4 points.", "Between 0.5 and 5 eV, a small sphere of it in water absorbs with its most prominent peak at 4.52 eV, where its cross-section for each volume is 67 μm² per μm³ and ε is −2.8 + 5.5i for the polarisation that absorbs most. The sphere's plasmon needs ε₁ near −3.5 and a small ε₂.", "From 4.41 eV to 5.70 eV, ε₁ is negative for one polarisation and positive for another, and that is the widest of several such stretches. But to count as hyperbolic it has to be larger in size than ε₂ in both, and no such range is 0.05 eV wide. Within that stretch it comes nearest at 4.69 eV, where ε is −1.5 + 5.7i at 31° from a and 1.6 + 6.2i along b.", "The remaining notes are on the crystal's structure and ground state.", "The crystal lies 7 meV per atom above another structure of this formula, one from the Materials Project in space group Cmce."]}, "run_times": {"this_property": ["r²SCAN single point with independent-particle optics (4 atoms, 1,024 k-points, 30 empty bands, k·p interpolation between the k-points): 26 min on 4 vCPUs (AMD EPYC)."]}}